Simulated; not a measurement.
{"formula": "Cs2Na3Br5", "space_group": "C2/m", "property": "spin–orbit splittings at the band edges", "method": {"name": "r²SCAN with spin–orbit coupling", "program": "dft", "known_error": "In our tests on 11 semiconductors with no atom heavier than tellurium, r²SCAN's split-off energies were typically 5% under the measured ones (in Carrier and Wei, arXiv:cond-mat/0403409), while its gaps are usually too narrow, and its spin splittings have had only one test against measurement (Sakano et al., arXiv:1205.3005)."}, "notes": ["The bands, and so the gap, were made self-consistent with spin–orbit coupling, with no atom moved.", "The crystal has an inversion, which with time reversal keeps every level twofold, so no band's spins are split.", "The remaining notes are on the crystal's structure and ground state.", "The gap of a halide in r²SCAN+rVV10 is typically 25 to 35% too narrow, by our tests."], "caution": "Some of these results are doubtful; see the notes after them.", "values": {"r²SCAN_gap_without_the_coupling_eV": 4.73, "r²SCAN_gap_with_the_coupling_eV": 4.62, "valence_top_at": "Γ", "conduction_bottom_at": "Γ", "valence_spin_splitting_meV": 0, "valence_spin_splitting_coefficient_α_eV_Å": 0, "conduction_spin_splitting_meV": 0, "conduction_spin_splitting_coefficient_α_eV_Å": 0}, "structure": {"cell": {"a": 15.967, "b": 4.581, "c": 11.348, "beta": 124.94}, "sites": [["Cs", "4i", 0.1743, 0, 0.7695], ["Na", "2a", 0, 0, 0], ["Na", "4i", 0.3842, 0, 0.6214], ["Br", "2d", 0, 0.5, 0.5], ["Br", "4i", 0.1893, 0, 0.3155], ["Br", "4i", 0.424, 0, 0.0893]], "relaxed_in": "r²SCAN+rVV10", "starting_structure": "a calculated one from the Alexandria database"}, "ground_state": {"method": "r²SCAN+rVV10", "program": "dft", "energy_above_hull_meV_per_atom": 38, "magnetic_order": "none"}, "notes_on_the_results": {"notes": ["Without the coupling, the valence edge at Γ has three levels within 262 meV. With it, the second pair of levels there lies 147 meV lower than the first, and the third 322 meV lower. The closest fit to one threefold level has a split-off energy of 162 meV. That doesn't count as a value, since without the coupling another level lies only 61 meV beyond them, and may be among those pairs.", "Without the coupling, the conduction edge isn't a threefold level that lies clear of the other bands, so it gets no split-off energy.", "The remaining notes are on the crystal's structure and ground state.", "Learned potentials relaxed some other structures of this formula and put them higher, and DFT didn't calculate them, so one may still be lower."]}, "run_times": {"this_property": ["r²SCAN single point, 2 runs (10 atoms): 14 s (30 k-points) and 21 s (120 k-points) on 4 vCPUs (Intel Xeon).", "r²SCAN single point with band energies (10 atoms, 30 k-points, bands at 83 k-points): 10 s on 16 vCPUs (Intel Xeon).", "r²SCAN single point with band energies (10 atoms, 30 k-points, bands at 21 k-points): 9 s on 4 vCPUs (Intel Xeon).", "r²SCAN+SOC single point with band energies (10 atoms, 30 k-points, with a search for the band edges over many further k-points): 13 s on 16 vCPUs (Intel Xeon).", "Together these used 9.1 vCPU-minutes."]}}